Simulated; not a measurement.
{"formula": "KCuO2", "space_group": "Cmcm", "property": "spin–orbit splittings at the band edges", "method": {"name": "r²SCAN with spin–orbit coupling", "program": "dft", "known_error": "In our tests on 11 semiconductors with no atom heavier than tellurium, r²SCAN's split-off energies were typically 5% under the measured ones (in Carrier and Wei, arXiv:cond-mat/0403409), while its gaps are usually too narrow, and its spin splittings have had only one test against measurement (Sakano et al., arXiv:1205.3005)."}, "notes": ["The bands, and so the gap, were made self-consistent with spin–orbit coupling, with no atom moved.", "The crystal has an inversion, which with time reversal keeps every level twofold, so no band's spins are split.", "Coordinates of k are in the reciprocal axes of the conventional cell.", "The remaining notes are on the crystal's structure and ground state.", "In our tests on oxides and fluorides of Cu or Ag that is beyond divalent, the gap in r²SCAN was typically 45 to 65% narrower than HSE06's, which may itself be too wide."], "caution": "The crystal's structure or ground state is in some doubt; see the notes after the results.", "values": {"r²SCAN_gap_without_the_coupling_eV": 1.27, "r²SCAN_gap_with_the_coupling_eV": 1.27, "valence_top_at": "Γ", "conduction_bottom_at": "near k = (0, 1, 0.48)", "valence_spin_splitting_meV": 0, "valence_spin_splitting_coefficient_α_eV_Å": 0, "conduction_spin_splitting_meV": 0, "conduction_spin_splitting_coefficient_α_eV_Å": 0}, "structure": {"cell": {"a": 4.419, "b": 11.592, "c": 5.393}, "sites": [["K", "4c", 0, 0.1981, 0.25], ["Cu", "4c", 0, 0.4977, 0.25], ["O", "8f", 0, 0.3949, -0.0044]], "relaxed_in": "r²SCAN", "starting_structure": "a measured one from the Crystallography Open Database"}, "ground_state": {"method": "r²SCAN", "program": "dft", "energy_above_hull_meV_per_atom": 0, "magnetic_order": "none"}, "notes_on_the_results": {"notes": ["Without the coupling, neither edge is a threefold level that lies clear of the other bands, so no split-off energy is given.", "The remaining notes are on the crystal's structure and ground state.", "Learned potentials relaxed some other structures of this formula and put them higher, and DFT didn't calculate them, so one may still be lower."]}, "run_times": {"this_property": ["r²SCAN+SOC single point with band energies (8 atoms, 72 k-points, with a search for the band edges over many further k-points): 7 s on 16 vCPUs (AMD EPYC)."]}}